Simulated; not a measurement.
{"formula": "Hf2PdPt3", "space_group": "Pmc2_1", "property": "plasma frequency and Fermi velocity", "method": {"name": "r²SCAN", "program": "The DFT code and BoltzTraP2 26.3.1", "known_error": "In our tests on 28 metals, its plasma frequencies missed the measured ones by 13% in the median and were mostly too high, most of all in the magnets Fe and FeSn, at 1.7 and 2.6 times the measured."}, "notes": ["BoltzTraP2 interpolated the bands from 462 irreducible k-points. The sums over the Fermi surface are at 300 K, without spin–orbit coupling. The plasma frequency is Drude's, unscreened. All electrons are taken to have one mean free path λ, which isn't calculated. Correlations that make electrons heavier are left out."], "structure": {"cell": {"a": 4.141, "b": 8.606, "c": 5.659}, "sites": [["Hf", "2a", 0, 0.1446, 0], ["Hf", "2b", 0.5, 0.3553, 0.3204], ["Pd", "2a", 0, 0.488, 0.0478], ["Pt", "2a", 0, 0.1806, 0.5056], ["Pt", "2b", 0.5, 0.0142, 0.2743], ["Pt", "2b", 0.5, 0.3235, 0.8163]], "relaxed_in": "r²SCAN", "starting_structure": "a calculated one from the Alexandria database"}, "values": {"plasma_frequency_eV": 2.01, "rms_fermi_velocity_1e5_m_per_s": 2.86, "resistivity_times_mean_free_path_1e-16_ohm_m2": 42.4, "lowest_plasma_frequency_eV": 1.92, "highest_plasma_frequency_eV": 2.12, "resistivity_times_mean_free_path_along_best_axis_1e-16_ohm_m2": 39.0, "resistivity_times_mean_free_path_along_worst_axis_1e-16_ohm_m2": 47.0}, "ground_state": {"method": "r²SCAN", "program": "dft", "energy_above_hull_meV_per_atom": 51, "magnetic_order": "none"}, "notes_on_the_results": {"notes": ["The plasma frequency is 2.12 eV along b, 1.99 along a and 1.92 along c, with a root mean square of 2.01. On their own k-mesh, these sums have 0.32 states per eV and atom at the Fermi level.", "The resistivity times λ is 39.0 × 10⁻¹⁶ Ω m² along b, 41.8 along c and 47.0 along a, with a harmonic mean of 42.4."]}, "run_times": {"this_property": ["r²SCAN single point with band energies, 5 runs (12 atoms, 210 k-points): from 23 s (bands at 80 k-points) to 75 s (bands at 320 k-points) on 16 vCPUs, summing to 3.8 min.", "BoltzTraP2, band interpolation and Boltzmann transport, 3 runs (12 atoms, 6 bands): from 5 s (189 irreducible k-points) to 9 s (462 irreducible k-points) on 4 vCPUs (Intel Xeon), summing to 20 s.", "Together these used 62 vCPU-minutes."]}}